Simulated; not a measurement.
{"formula": "Ba2Pd5Au12", "space_group": "R-3m", "property": "Mössbauer parameters", "of": {"nucleus": "197Au"}, "method": {"name": "r²SCAN", "program": "dft", "known_error": "Those of linear gold(I) were 11 to 38% too small, and those of square-planar gold(III) up to 1.9 mm/s off, most of all where the measured one is near zero."}, "notes": ["Spin–orbit coupling is left out, which can move the gradients at and beside Au. In our tests it moved some heavy elements' by next to nothing, and Bi's in Bi₂Se₃ by over half."], "values": {"sites": {"Au1": {"isomer_shift_mm_per_s": null, "quadrupole_splitting_mm_per_s": -1.83, "Vzz_1e21_V_per_m2": -17.1, "asymmetry": 0.22, "Vzz_axis": "at 24° to its shortest bond (to Pd)"}, "Au2": {"isomer_shift_mm_per_s": null, "quadrupole_splitting_mm_per_s": -2.48, "Vzz_1e21_V_per_m2": -21.4, "asymmetry": 0.76, "Vzz_axis": "at right angles to c"}}}, "structure": {"cell": {"a": 9.629, "c": 13.86}, "sites": [["Ba", "6c", 0, 0, 0.3355], ["Pd", "6c", 0, 0, 0.0985], ["Pd", "9d", 0.5, 0, 0.5], ["Au", "18f", 0.2972, 0, 0], ["Au", "18h", 0.1642, 0.8358, 0.1793]], "relaxed_in": "r²SCAN", "starting_structure": "a calculated one from the Alexandria database"}, "ground_state": {"method": "r²SCAN", "program": "dft", "energy_above_hull_meV_per_atom": 3, "magnetic_order": "none"}, "notes_on_the_results": {"notes": ["The parameters are for atoms at rest. Velocities are for the γ ray of 77.3 keV. The splitting has the sign of eQVzz, for the ground level's tabulated quadrupole moment Q of +547 mb (Stone, IAEA, INDC(NDS)-0833, 2021). A site's number counts its element's sites in the structure's order.", "At Au1 the isomer shift comes out as +1.34 mm/s.", "At Au2 the isomer shift comes out as +1.40 mm/s.", "By Löwdin's projections in the DFT code, Au1's d orbitals hold 9.74 electrons, and dxy + dx²−y² − (dxz + dyz)/2 − dz² is +0.03, with z along the axis of Vzz; Au2's d orbitals hold 9.72 electrons, and dxy + dx²−y² − (dxz + dyz)/2 − dz² is +0.03, with z along the axis of Vzz. These counts move charge from anions to cations, so they compare only between sites with like neighbours, and to about 0.03 electron. A positive imbalance makes Vzz more positive, but uneven p orbitals, which aren't counted, often outweigh it.", "The isomer shift is against a source in Pt, from the density at the nucleus by a straight line that is fitted to the measured shifts of 12 sites. It misses those by nearly a fifth of their range, so the shift isn't given as a value."]}, "run_times": {"this_property": ["r²SCAN single point with electric field gradients (19 atoms, 9×9×9 k-mesh): 40 s on 16 vCPUs (Intel Xeon).", "r²SCAN single point with electric field gradients on a coarser k-mesh as a check (19 atoms, 256 k-points): 40 s on 4 vCPUs (Intel Xeon).", "r²SCAN single point (19 atoms, 256 k-points): 31 s on 16 vCPUs (Intel Xeon).", "Together these used 22 vCPU-minutes."]}}